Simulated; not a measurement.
{"formula": "MgTiCoRh", "space_group": "F-43m", "property": "Bader charges", "method": {"name": "r²SCAN, with Bader's analysis of the density", "program": "our DFT code", "known_error": "In our tests on over 100 crystals, our DFT code's and VASP's mean charges of an element differed by 0.01 e in the median, and by about 0.3 e at most, in perchlorates, where our DFT code's match a calculation with all the electrons."}, "notes": ["A Bader charge is not an oxidation state: in a salt it's usually smaller, and in an alloy it also counts how the atoms share the space.", "Our own script averages the atoms' charges, and gives any maximum of the density on a bond between two like atoms of a non-metal or metalloid to those atoms.", "Electrons between the atoms, as in an electride, count as an atom's unless the density has a maximum there.", "The remaining notes are on the crystal's structure and ground state.", "r²SCAN puts the magnetic metals Cr, Fe and Co too low in energy beside many of their compounds, so one that has been made can seem unstable, most of all where that element is among its competing phases.", "r²SCAN can give a metal moments that are too large, or that the real one lacks, and can choose the wrong order."], "values": {"mean_charges_e": {"Mg": 1.58, "Ti": 1.4, "Co": -1.02, "Rh": -1.95}, "mean_basin_volumes_Å3": {"Mg": 4.9, "Ti": 9.9, "Co": 17.3, "Rh": 23.4}}, "structure": {"cell": {"a": 6.053}, "sites": [["Mg", "4a", 0, 0, 0], ["Ti", "4b", 0.5, 0.5, 0.5], ["Co", "4c", 0.25, 0.25, 0.25], ["Rh", "4d", 0.75, 0.75, 0.75]], "relaxed_in": "r²SCAN", "starting_structure": "a calculated one from the Alexandria database"}, "ground_state": {"method": "r²SCAN", "program": "our DFT code", "energy_above_hull_meV_per_atom": 74, "magnetic_order": "antiferromagnetic"}, "run_times": {"this_property": ["Our DFT code, r²SCAN single point with Bader charges (16 atoms, 1,024 k-points, spin-polarised): 4.0 min on 16 vCPUs (AMD EPYC)."]}}